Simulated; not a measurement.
{"formula": "AuAsS4", "space_group": "P-1", "property": "band gap", "method": {"name": "HSE06, without phonons or spin–orbit coupling, but for the values that name the coupling", "program": "dft", "known_error": "In our tests on 150 semiconductors to which it gave 1 to 4 eV, HSE06 missed the measured gap by 0.3 eV on average, and was up to about 1 eV too narrow in ionic ones."}, "notes": ["The change that spin–orbit coupling makes to the gap is from HSE06 made self-consistent with it.", "Coordinates of k are in the reciprocal axes of the conventional cell."], "caution": "The crystal's structure or ground state is in some doubt; see the notes after the results.", "structure": {"cell": {"a": 5.784, "b": 7.129, "c": 7.986, "alpha": 77.35, "beta": 90.83, "gamma": 80.56}, "sites": [["Au", "1a", 0, 0, 0], ["Au", "1h", 0.5, 0.5, 0.5], ["As", "2i", 0.2186, 0.7371, 0.7477], ["S", "2i", 0.1064, 0.2509, 0.1194], ["S", "2i", 0.1883, 0.7654, 0.4708], ["S", "2i", 0.3332, 0.9794, 0.833], ["S", "2i", 0.4632, 0.4594, 0.7987]], "relaxed_in": "r²SCAN+rVV10", "starting_structure": "a calculated one from the Alexandria database"}, "values": {"band_gap_eV": 1.93, "gap_type": "indirect", "valence_top_at": "zone-boundary point k = (0.5, 0, −0.5)", "conduction_bottom_at": "zone-boundary point k = (0.5, 0.5, 0)", "least_direct_gap_eV": 2.2, "least_direct_gap_at": "zone-boundary point k = (0.5, 0.5, 0)", "band_gap_with_spin_orbit_eV": 1.96, "least_direct_gap_with_spin_orbit_eV": 2.22}, "ground_state": {"method": "r²SCAN+rVV10", "program": "dft", "energy_above_hull_meV_per_atom": 110, "band_gap_eV": 1.21, "band_gap_with_spin_orbit_eV": 1.23, "magnetic_order": "none"}, "notes_on_the_results": {"notes": ["The remaining notes are on the crystal's structure and ground state.", "The crystal's relaxation moved far from the starting structure."]}, "run_times": {"this_property": ["HSE06 single point with band energies (12 atoms, 60 k-points, bands at 7 k-points): 24 s on 32 vCPUs (AMD EPYC).", "HSE06 single point with band energies (12 atoms, 12 k-points, bands at 2 k-points): 13 s on 16 vCPUs (AMD EPYC).", "HSE06+SOC single point with band energies (12 atoms, 12 k-points, bands at 2 k-points): 59 s on 16 vCPUs (AMD EPYC).", "Together these used 32 vCPU-minutes."]}}